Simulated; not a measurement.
{"formula": "BaMnF5", "space_group": "C2/c", "property": "effective masses", "method": {"name": "r²SCAN+U without spin–orbit coupling or phonons, as the bare bands' conductivity masses, averaged over each edge's carriers at 300 K", "program": "The DFT code and BoltzTraP2 26.3.1"}, "notes": ["A carrier's mass is the harmonic mean over directions.", "The distance to the next band is the least at one k-point, among the states within 0.1 eV of the edge.", "The moments are held in their order, which a real crystal may have lost at 300 K. Another order, even of nearly the same energy, can halve or double a heavy mass.", "Values are capped at 50 mₑ. A heavier mass is only rough, and the interpolation's noise can make it far too light.", "These masses can depend strongly on the U, and with the same U two codes differed by a quarter in one of our tests. Real carriers in such a crystal may hop as small polarons, which are left out.", "Coordinates of k are in the reciprocal axes of the conventional cell.", "The remaining notes are on the crystal's structure and ground state.", "In our tests on five chlorides and bromides, the gap in r²SCAN with a U was up to 1.5 eV too narrow. We have tested no fluoride, whose gap may be several eV too narrow.", "r²SCAN+U can choose the wrong magnetic order, or give one to a crystal that really has none."], "caution": "Some of these results are doubtful; see the notes after them.", "values": {"electron_mass_mₑ": 15, "electron_masses_by_direction_mₑ": {"along b": 5.0, "along a": "over 50", "normal to the ab plane": "over 50"}, "electron_density_of_states_mass_mₑ": 17, "effective_density_of_conduction_states_at_300_K_per_cm3": 1.8e+21, "conduction_bottom_at": "zone-boundary point k = (0.5, 0.5, 0)", "distance_to_the_next_conduction_band_of_its_spin_eV": 1.72, "hole_mass_mₑ": 3.3, "hole_masses_by_direction_mₑ": {"along c": 1.1, "along b": 46, "normal to the bc plane": "over 50"}, "hole_density_of_states_mass_mₑ": 13, "effective_density_of_valence_states_at_300_K_per_cm3": 1.1e+21, "valence_top_at": "zone-boundary point k = (0.5, 0.5, −0.5)", "distance_to_the_next_valence_band_of_its_spin_eV": 0.92}, "structure": {"cell": {"a": 9.001, "b": 5.672, "c": 8.821, "beta": 116.74}, "sites": [["Ba", "4e", 0, 0.5036, 0.25], ["Mn", "4a", 0, 0, 0], ["F", "4e", 0, 0.0144, 0.25], ["F", "8f", 0.1237, 0.2771, 1.0528], ["F", "8f", 0.1842, 0.1865, 0.6031]], "relaxed_in": "r²SCAN+U (U = 1.7 eV on Mn)", "starting_structure": "a guess, made by putting other elements into another crystal's structure, and relaxing or resizing it with learned potentials"}, "ground_state": {"method": "r²SCAN+U", "program": "dft", "energy_above_hull_meV_per_atom": 31, "magnetic_order": "antiferromagnetic"}, "notes_on_the_results": {"notes": ["The conduction band comes within 0.02 eV of its bottom at the zone-boundary point k = (0.5, 0.5, −0.5) too.", "Electrons, whose edge lies at the zone-boundary point k = (0.5, 0.5, 0): 5.03 mₑ along b, 150 along a and 1300 normal to the ab plane, with a harmonic mean of 14.5. Their band comes within 0.02 eV of that edge at the zone-boundary point k = (0.5, 0.5, −0.5), where the gap counts as direct. Their density-of-states mass, with all bands and valleys, is 17.2 mₑ. At the edge's own wavevector, the next band of its spin lies 1.84 eV higher. Among the states within 0.1 eV of the edge, that vertical distance falls to about 1.72 eV.", "Holes, whose edge lies at the zone-boundary point k = (0.5, 0.5, −0.5): 1.14 mₑ along c, 45.7 along b and 560 normal to the bc plane, with a harmonic mean of 3.32. Their density-of-states mass, with all bands and valleys, is 12.7 mₑ. At the edge's own wavevector, the next band of its spin lies 1.33 eV lower. Among the states within 0.1 eV of the edge, that vertical distance falls to about 0.92 eV.", "The remaining notes are on the crystal's structure and ground state.", "The crystal's relaxation moved far from the starting structure.", "The crystal lies 31 meV per atom above another structure of this formula, a measured one (COD 1535657) in space group P2_12_12_1."], "on_the_method": {"known_error": "We have no test on magnets or on bands as narrow as its electrons' and holes', whose masses depend strongly on the functional and the U, and whose real carriers often hop as small polarons."}}, "run_times": {"this_property": ["r²SCAN+U single point with band energies, 5 runs (14 atoms, 192 k-points, spin-polarised): from 24 s (bands at 307 k-points) to 1.9 min (bands at 320 k-points) on 16 vCPUs, summing to 5.1 min.", "BoltzTraP2, band interpolation and Boltzmann transport (14 atoms, 4 bands, 680 irreducible k-points): 9 s on 4 vCPUs (AMD EPYC).", "Together these used 82 vCPU-minutes."]}}